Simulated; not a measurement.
{"formula": "SrBiMnSbO6", "space_group": "Pc", "property": "effective masses", "method": {"name": "r²SCAN+U without spin–orbit coupling or phonons, as the bare bands' conductivity masses, averaged over each edge's carriers at 300 K", "program": "The DFT code and BoltzTraP2 26.3.1"}, "notes": ["A carrier's mass is the harmonic mean over directions.", "The distance to the next band is the least at one k-point, among the states within 0.1 eV of the edge.", "Spin–orbit coupling on its heavy atoms can change the masses markedly.", "The moments are held in their order, which a real crystal may have lost at 300 K. Another order, even of nearly the same energy, can halve or double a heavy mass.", "These masses can depend strongly on the U, and with the same U two codes differed by a quarter in one of our tests. Real carriers in such a crystal may hop as small polarons, which are left out.", "The remaining notes are on the crystal's structure and ground state.", "In our tests on oxides, the gap in r²SCAN with a U missed measured ones by 0.5 eV on average, and was about as often too wide as too narrow.", "With spin–orbit coupling a gap in r²SCAN+U is usually too narrow, so it needn't be nearer the real one than the gap without.", "r²SCAN+U can choose the wrong magnetic order, or give one to a crystal that really has none."], "caution": "Some of these results are doubtful; see the notes after them.", "structure": {"cell": {"a": 5.585, "b": 5.885, "c": 9.855, "beta": 124.45}, "sites": [["Sr", "2a", 0, 0.2069, 0], ["Bi", "2a", 0.4613, 0.3145, 0.4733], ["Mn", "2a", 0.2394, 0.2383, 0.7476], ["Sb", "2a", 0.7422, 0.2444, 0.2555], ["O", "2a", 0.0011, 0.4873, 0.8103], ["O", "2a", 0.0785, 0.0601, 0.2973], ["O", "2a", 0.4236, 0.43, 0.241], ["O", "2a", 0.5119, 0.0336, 0.7103], ["O", "2a", 0.5696, 0.2939, 0.0176], ["O", "2a", 0.8862, 0.2189, 0.4946]], "relaxed_in": "r²SCAN+U (U = 1.7 eV on Mn)", "starting_structure": "a calculated one from the Alexandria database"}, "values": {"electron_mass_mₑ": 1.1, "electron_masses_by_direction_mₑ": {"at 11° from c": 0.53, "at 11° from the normal to the bc plane": 1.5, "along b": 6.0}, "electron_density_of_states_mass_mₑ": 1.5, "effective_density_of_conduction_states_at_300_K_per_cm3": 4.4e+19, "distance_to_the_next_conduction_band_of_its_spin_eV": 0.16, "hole_mass_mₑ": 6.8, "hole_masses_by_direction_mₑ": {"at 12° from [10−1]": 5.3, "along b": 6.0, "at 24° from [101]": 11}, "hole_density_of_states_mass_mₑ": 8.0, "effective_density_of_valence_states_at_300_K_per_cm3": 5.6e+20, "distance_to_the_next_valence_band_of_its_spin_eV": 0.0}, "ground_state": {"method": "r²SCAN+U", "program": "dft", "energy_above_hull_meV_per_atom": 1, "magnetic_order": "antiferromagnetic"}, "notes_on_the_results": {"notes": ["The magnetic cell is twice as large as the crystal's primitive cell. That folds the bands, so the next band can be the same one, brought from another wavevector.", "The remaining notes are on the crystal's structure and ground state.", "The ground state's band edges weren't searched for again with spin–orbit coupling, so its gap with that may be too wide."], "on_the_method": {"known_error": "We have no test on magnets or on bands as narrow as its holes', whose masses depend strongly on the functional and the U, and whose real carriers often hop as small polarons."}}, "run_times": {"this_property": ["r²SCAN+U single point with band energies, 7 runs (40 atoms, 96 k-points, spin-polarised): from 59 s (bands at 5 k-points) to 12 min (bands at 320 k-points) on 16 vCPUs (AMD EPYC), summing to 39 min.", "BoltzTraP2, band interpolation and Boltzmann transport (40 atoms, 14 bands, 482 irreducible k-points): 14 s on 4 vCPUs (AMD EPYC).", "Together these used 11 vCPU-hours."]}}